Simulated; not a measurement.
{"formula": "ScAg6Zn5", "space_group": "Cmmm", "property": "electric field gradients and quadrupole couplings", "method": {"name": "r²SCAN", "program": "dft", "known_error": "In our tests on 74 crystals, 83 quadrupole couplings of various elements lay typically 10% from the measured ones, and within 25% four times in five, though small ones can be far off."}, "notes": ["The gradients are for atoms at rest. Vzz is the tensor's principal value of largest size. A coupling is the size of eQVzz/h, for the isotope's tabulated quadrupole moment Q (Stone, IAEA, INDC(NDS)-0833, 2021). A site's number counts its element's sites in the structure's order."], "caution": "Some of these results are doubtful; see the notes after them.", "structure": {"cell": {"a": 4.32, "b": 12.766, "c": 7.051}, "sites": [["Sc", "2a", 0, 0, 0], ["Ag", "4l", 0, 0.5, 0.2605], ["Ag", "8n", 0, 0.1702, 0.2624], ["Zn", "2d", 0, 0, 0.5], ["Zn", "4i", 0, 0.331, 0], ["Zn", "4j", 0, 0.3381, 0.5]], "relaxed_in": "r²SCAN", "starting_structure": "a calculated one from the Alexandria database"}, "values": {"sites": {"Sc": {"Vzz_1e21_V_per_m2": 0.68, "asymmetry": 0.96, "Vzz_axis": "along b", "isotope": "45Sc", "quadrupole_coupling_size_MHz": 3.62, "highest_NQR_line_MHz": 0.698}, "Ag1": {"Vzz_1e21_V_per_m2": 0.83, "asymmetry": 0.68}, "Ag2": {"Vzz_1e21_V_per_m2": 3.24, "asymmetry": 0.02}, "Zn1": {"Vzz_1e21_V_per_m2": -2.53, "asymmetry": 0.4, "isotope": "67Zn", "quadrupole_coupling_size_MHz": 7.47, "highest_NQR_line_MHz": 2.18}, "Zn2": {"Vzz_1e21_V_per_m2": 1.62, "asymmetry": 0.68, "isotope": "67Zn", "quadrupole_coupling_size_MHz": 4.77, "highest_NQR_line_MHz": 1.33}, "Zn3": {"Vzz_1e21_V_per_m2": 1.49, "asymmetry": 0.32, "isotope": "67Zn", "quadrupole_coupling_size_MHz": 4.38, "highest_NQR_line_MHz": 1.29}}}, "ground_state": {"method": "r²SCAN", "program": "dft", "energy_above_hull_meV_per_atom": 70, "magnetic_order": "none"}, "notes_on_the_results": {"notes": ["At Ag1, Ag2, Zn1, Zn2 and Zn3, a coarser mesh of k-points may change the gradient by up to a quarter, or by 0.04 × 10²¹ V/m² where it is small.", "Where the asymmetry is near 1, Vzz's sign and axis say little.", "The remaining notes are on the crystal's structure and ground state.", "The crystal's relaxation began in space group P2/m with 12 atoms in the primitive cell, and ended within 0.03 Å of the higher symmetry of space group Cmmm."]}, "run_times": {"this_property": ["r²SCAN single point with electric field gradients, 2 runs (12 atoms): 14 s (480 k-points) and 22 s (900 k-points) on 16 vCPUs (Intel Xeon)."]}}